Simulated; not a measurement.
{"formula": "WO3", "space_group": "P2_1/c", "property": "point defect", "of": {"defect": "interstitial W"}, "method": {"name": "r²SCAN supercell at one k-point, searched from several starting structures in PBEsol, relaxed in VASP, given its energies by single points in our DFT code, corrected for its size, and set against HSE06's band edges, with VASP's changes of energy in a larger supercell of 128 atoms", "program": "VASP 6.6.1 for the supercells' structures, with our DFT code for their energies, our DFT code for the band edges and the permittivity, and pydefect 0.10.1 for the correction", "known_error": "This sort of defect wasn't checked systematically, but donors' levels deeper than 0.1 eV were 0.4 eV from measured ones on average, and anion vacancies' 0.6 eV; formation energies were 0.5 eV off for Schottky and Frenkel pairs, nearly all in halides, and a like calculation of neutral oxygen vacancies was 0.8 eV off; those tests had no larger supercell. All those tests but the oxygen vacancies' had VASP's energies for the supercells, and not our DFT code's. The cells weren't relaxed again in our DFT code, which would usually change the energies only slightly."}, "notes": ["Charges from +6 to +2 were calculated, in a supercell of 64 atoms whose images lie 10.5 Å apart. There, at one mean-value k-point, away from Γ, VASP relaxed 35 defect structures with PBEsol, and then, with r²SCAN, the best at each charge that the defect held. A relaxation stops, often at its first step in the second functional, once it is predicted to gain under 4 meV more in the first or 8 meV in the second, and that gain is counted. One that runs out of steps may have up to 50 meV left. The size correction (after Kumagai and Oba) uses a static permittivity of 11 to over 200 by axis.", "Only its likeliest places were calculated, so a lower one may have been missed. Only the nearest neighbours are listed, so longer bonds may be left out. In such a compound of W, HSE06's gap may be too wide as well as too narrow, and the levels' depths err with it. The edges' error also passes into the formation energies of charged states, and of those with a shallow or localised carrier.", "The remaining notes are on the crystal's structure and ground state.", "The gap in r²SCAN is typically 20 to 30% too narrow, by our tests."], "structure": {"cell": {"a": 7.341, "b": 7.554, "c": 10.603, "beta": 133.12}, "sites": [["W", "4e", 0.0331, 0.0301, 0.2807], ["W", "4e", 0.4688, 0.5255, 0.7168], ["O", "4e", 0.0229, 0.2406, 0.7353], ["O", "4e", 0.2134, 0.0106, 0.9951], ["O", "4e", 0.2238, 0.0355, 0.5055], ["O", "4e", 0.2787, 0.5339, 0.2787], ["O", "4e", 0.2801, 0.5336, 0.7807], ["O", "4e", 0.5026, 0.7405, 0.2206]], "relaxed_in": "r²SCAN", "starting_structure": "a measured one from the Crystallography Open Database"}, "values": {"host_band_gap_eV": 2.9, "stable_charges": [6, 5, 4, 3, 2, 1, 0], "further_charges_may_be_stable": true, "transition_levels": [{"charges": "+6/+5", "above_valence_band_eV": 2.75, "below_conduction_band_eV": 0.15, "kind": "shallow donor"}, {"charges": "+5/+4", "above_valence_band_eV": 2.79, "below_conduction_band_eV": 0.11, "kind": "shallow donor"}, {"charges": "+4/+3", "above_valence_band_eV": 2.83, "below_conduction_band_eV": 0.07, "kind": "shallow donor"}, {"charges": "+3/+2", "above_valence_band_eV": 2.86, "below_conduction_band_eV": 0.04, "kind": "shallow donor"}, {"charges": "+2/+1", "above_valence_band_eV": 2.88, "below_conduction_band_eV": 0.02, "kind": "shallow donor"}, {"charges": "+1/0", "above_valence_band_eV": 2.9, "below_conduction_band_eV": 0.0, "kind": "shallow donor"}], "formation_energy_with_fermi_level_at_valence_band_top_eV": {"+6": -14.48, "+5": -11.73, "+4": -8.94, "+3": -6.1, "+2": -3.24, "+1": -0.35, "0": 2.54}, "formation_energy_with_fermi_level_in_mid_gap_eV": -5.78, "growth_for_these_energies": {"favours_the_defect": "most", "chemical_potentials_from_elements_at_0_K_eV": {"W": -2.37}, "in_equilibrium_with": ["solid W₉O₂₆ (structure by analogy)"]}, "opposite_growth": {"chemical_potentials_from_elements_at_0_K_eV": {"W": -5.95}, "in_equilibrium_with": ["O₂ gas at 1000 K and 1 bar"], "adds_to_formation_energy_eV": 3.58}}, "ground_state": {"method": "r²SCAN", "program": "our DFT code", "energy_above_hull_meV_per_atom": 0, "magnetic_order": "none"}, "notes_on_the_results": {"notes": ["Aligned by the mean electrostatic potential, HSE06's valence-band top lies 0.67 eV below r²SCAN's, and its conduction-band bottom 0.30 eV above r²SCAN's, whose gap is 1.93 eV with the supercell's settings. These values leave out spin–orbit coupling, which narrows the ground state's gap by 0.08 eV. Unless it is said below, a deep level stays put while those edges move, so its depth changes by that edge's shift.", "The formation energies and levels are from single points in our DFT code with r²SCAN, at the same k-point, on the structures that VASP relaxed: the perfect cell's and the defect's at charges of +6, +5, +4 and +3. The elements' energies are our DFT code's too, as the chemical potentials are. The structures, the spins, the orbitals that decide which states count, the band masses and the changes in the larger supercell are VASP's. So are r²SCAN's own gap and band edges above.", "With r²SCAN, VASP also relaxed the states that are stable or nearly so in a larger supercell, of 128 atoms whose images lie 13.0 Å apart, and corrected them likewise. That changed their energies by +0.53 eV at +6 and +0.24 eV at +5. The results include those changes, while the structures and any other state's energy are the first cell's. Counting from the valence-band top, the first cell alone gave (+6/+5) shallow, about 0.15 eV from the conduction-band bottom by a hydrogen-like model; (+5/+4) shallow, about 0.11 eV from the conduction-band bottom by a hydrogen-like model; (+4/+3) shallow, about 0.068 eV from the conduction-band bottom by a hydrogen-like model; (+3/+2) shallow, about 0.038 eV from the conduction-band bottom by a hydrogen-like model; (+2/+1) shallow, about 0.017 eV from the conduction-band bottom by a hydrogen-like model; (+1/0) shallow, under 0.01 eV from the conduction-band bottom by a hydrogen-like model. A still larger cell might move the formation energy by up to as much again, either way.", "The level (+6/+5) is shallow: no deeper state of its electron was found by a search that began in PBEsol, and a hydrogen-like model with a calculated band mass of 0.44 free-electron masses binds it by roughly 0.15 eV. The level (+5/+4) is shallow: no deeper state of its electron was found by a search that began in PBEsol, and a hydrogen-like model with a calculated band mass of 0.44 free-electron masses binds it by roughly 0.11 eV. The level (+4/+3) is shallow: no deeper state of its electron was found by a search that began in PBEsol, and a hydrogen-like model with a calculated band mass of 0.44 free-electron masses binds it by roughly 0.068 eV. The level (+3/+2) is shallow: no deeper state of its electron was found by a search that began in PBEsol, and a hydrogen-like model with a calculated band mass of 0.44 free-electron masses binds it by roughly 0.038 eV. The level (+2/+1) is shallow: no supercell had that charge, and a hydrogen-like model with a calculated band mass of 0.44 free-electron masses binds it by roughly 0.017 eV. The level (+1/0) is shallow: no supercell had that charge, and a hydrogen-like model with a calculated band mass of 0.44 free-electron masses binds it by under 0.01 eV.", "At a charge of +6, it has 6 O at 1.76 to 2.10 Å, and one O atom has moved 1.1 Å towards it.", "From its element at 0 K, whatever else that would form, it costs 2.37 eV less.", "At a charge of +6, +4 and +2 at least one starting structure didn't settle, or rearranged the whole cell, and is left out. Where W has a partly filled d or f shell, its levels are less sure, since r²SCAN misplaces such a shell. No run was made at a charge of +1 and 0, so a deeper state there isn't ruled out. No run was made at a negative charge, since the search stops where PBEsol shows no level of the defect's own for more electrons, so such a state isn't ruled out. At a charge of +6 the correction for the cell's size is 1.1 eV. It takes the charge as a point, and hasn't been tested here at so high a charge, so what rests on that state is less sure than usual.", "O₂ is taken as no richer than at 1000 K and 1 bar, and all else is at 0 K. With the Fermi level less than 2.41 eV above the valence-band top its energy is below zero, so it would form until it had pushed the Fermi level back."]}, "run_times": {"this_property": ["Our DFT code, HSE06 single point with band energies (32 atoms, 3×3×3 k-mesh, bands at 6 k-points): 4.5 min on 16 vCPUs (AMD EPYC).", "Our DFT code, r²SCAN single point with band energies (32 atoms, 54 k-points, bands at 4 k-points): 7 s on 16 vCPUs (AMD EPYC).", "Our DFT code, r²SCAN DFPT Γ-point phonons, permittivity and Born charges with their ground state (32 atoms, 36 k-points, 36-point k-mesh for the density and further k-points of its own for the field's response): 10 s on one H100 GPU.", "Our DFT code, r²SCAN DFPT Γ-point phonons with their ground state (32 atoms, 128 k-points): 2.9 min on 16 vCPUs (AMD EPYC).", "pydefect, finite-size charge corrections, 44 runs: 2 to 4 s each on 4 vCPUs (AMD EPYC), summing to 2.0 min.", "Our DFT code, r²SCAN single point, 5 runs (1 k-point): from 18 s (65 atoms, charged cell) to 80 s (65 atoms, spin-polarised, charged cell) on 4 vCPUs (Intel Xeon), summing to 3.5 min.", "Its runs, timed or not, include those on the perfect crystal, and any on an element, but not those behind its hull of competing phases."]}}